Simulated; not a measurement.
{"formula": "Ag2SnTe2Se", "space_group": "Cmc2_1", "property": "band gap under pressure", "method": {"name": "r²SCAN+rVV10, from cells of slightly less and more volume with the shape and atoms relaxed, at 0 K", "program": "dft", "known_error": "In our tests of r²SCAN on nine mostly stiff crystals without moments, the gap's dE/d ln V was on average 1.0 eV from the measured one and its dE/dP 7 meV per GPa, though a soft crystal's error per GPa can be many times that."}, "notes": ["The remaining notes are on the crystal's structure and ground state.", "The ground state's two gaps alone don't show whether spin–orbit coupling has inverted the bands.", "r²SCAN+rVV10 puts Cu's and Ag's filled d levels too high, so such a compound's gap is typically 0.6 to 1.1 eV too narrow, and can close."], "caution": "Some of these results are doubtful; see the notes after them.", "values": {"gap_slope_with_pressure_meV_per_GPa": 18.8, "gap_slope_with_log_volume_eV": -0.85, "least_direct_gap_slope_with_log_volume_eV": -0.61, "hydrostatic_bulk_modulus_GPa": 45.2}, "structure": {"cell": {"a": 13.449, "b": 7.629, "c": 7.246}, "sites": [["Ag", "8b", 0.1559, 0.1683, 0], ["Sn", "4a", 0, 0.3402, 0.494], ["Te", "8b", 0.1681, 0.1746, 0.379], ["Se", "4a", 0, 0.3385, 0.8631]], "relaxed_in": "r²SCAN+rVV10", "starting_structure": "a calculated one from the Alexandria database"}, "ground_state": {"method": "r²SCAN+rVV10", "program": "dft", "energy_above_hull_meV_per_atom": 58, "band_gap_eV": 0.17, "band_gap_with_spin_orbit_eV": 0.08, "magnetic_order": "none"}, "notes_on_the_results": {"notes": ["With 1% less and more volume (steps of 0.01 in ln V), and the shape and atoms relaxed, the pressure changes by +0.46 and −0.44 GPa, which is a bulk modulus of 45.2 GPa. Each 1% of volume changes a by 0.35%, b by 0.37% and c by 0.28%.", "The r²SCAN+rVV10 gap changes by +9 meV when squeezed and by −8 meV when stretched, so dE/d ln V is −0.85 eV and dE/dP is 18.8 meV per GPa.", "The least direct gap changes by +7 meV when squeezed and by −6 meV when stretched, so its dE/d ln V is −0.61 eV and its dE/dP is 13.5 meV per GPa.", "A slope of under 1 eV in the volume is within the method's error, so even its sign is unsure.", "Spin–orbit coupling more than halves the gap in r²SCAN+rVV10, so these values, which leave it out, may be far off."]}, "run_times": {"this_property": ["r²SCAN+rVV10 relaxation in a fixed cell, 6 runs (12 atoms, 5×5×5 k-mesh): from 14 s (1 step) to 48 s (5 steps) on 16 vCPUs (AMD EPYC), summing to 3.4 min.", "r²SCAN+rVV10 single point with band energies, 3 runs (12 atoms, 72 k-points, bands at 76 k-points): 23 to 28 s each on 16 vCPUs (AMD EPYC), summing to 76 s.", "Together these used 74 vCPU-minutes."]}}